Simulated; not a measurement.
{"material": "amorphous In₂Zn₂O₅ on GaN", "family": "amorphous insulators on GaN and silicon carbide", "design": {"channel": "GaN", "host": "Zn", "guest": "In", "share": 0.5, "nitrogen": 0}, "what": "one periodic stack of amorphous In₂Zn₂O₅ and GaN(0001), with two interfaces", "formula": "Ga120In30Zn30H18N120O84", "method": "Quenched from the melt with the learned potential PET-MAD, and partly relaxed in r²SCAN with the channel's inner planes held. The barriers use this stack's line-up, HSE06 edges for the channel, and dielectric-dependent PBE0 edges for the vibrating glass. The channel is two mirrored halves, whose backs are capped with hydrogen and face each other across a gap.", "check_against_measurements": {"summary": "Barriers for holes were compared with 18 photoemission values from three groups, mostly of simple oxides on GaN. A change of insulator within one group's values was 0.63 eV off, against 1.03 eV for predicting no change, but among the metal oxides alone it was hardly better than predicting no change. Barriers for electrons failed the same check (1.6 eV off, no better than no change), and oxynitrides, the interface's own dipole and the other properties are unchecked.", "properties": {"barrier for holes": {"bar": "missed, with an error in a change of 0.63 eV, where 0.5 was allowed and predicting no change gives 1.03", "least_change_taken_as_resolved": "0.65 eV"}}, "failed": {"barrier for electrons": "an error in a change of 1.63 eV, against a bar of 0.50 and 1.60 for predicting no change"}}, "known_limit": "Against 12 measured cases on GaN and SiC, ten of this method's conduction edges were within about 0.8 eV, as often high as low. MgO's was about 3 eV too low, and that of an oxide of Al and Ti 1.5 eV too high. So a change in the barrier for electrons between insulators was no better than predicting none.", "caveats": ["By our own rule, a cell is partly crystallised if its cations' strongest Bragg peak is over half a perfect crystal's. Glassy ones have 0.15 to 0.4 of it, and some lie between.", "The hybrid's gaps of these glasses can miss those of real films by about 2 eV either way. Silica's is 9.9 eV against a measured 8.9 (Afanas'ev and Stesmans, 2000), and MgO's barriers on GaN are 2.3 eV for holes and 0.1 for electrons, against a measured 1.2 and 2.8 (Supardan and colleagues, 2019)."], "against_photoemission": "This very pair wasn't compared. In the check's ZnO on GaN, the barrier for holes is 0.71 eV below one group's measured value. This design may miss by another amount.", "quench_ps": 13.8, "partly_crystallised": false, "strongest_bragg_peak_of_the_cations": 0.253, "barriers_ev": {"electrons": -1.317, "holes": 0.601}, "r2scan_gap_at_one_k_point_ev": 1.397, "largest_force_left_ev_angstrom": 0.038, "structure_from_learned_potential": {"lattice_angstrom": [[9.567, 5.524, 0.0], [-9.567, 5.524, 0.0], [0.0, 0.0, 49.459]], "sites_fractional": [["Ga", 0.9992, 0.4958, 0.5681], ["Ga", 0.1651, 0.8302, 0.5657], ["Ga", 0.9987, 0.9954, 0.5662], ["Ga", 0.1652, 0.3314, 0.5672], ["Ga", 0.3357, 0.6655, 0.5668], ["Ga", 0.3326, 0.1641, 0.5675], ["Ga", 0.4991, 0.498, 0.568], ["Ga", 0.6661, 0.8305, 0.568], ["Ga", 0.5009, 0.999, 0.5662], ["Ga", 0.6655, 0.3319, 0.5675], ["Ga", 0.8318, 0.6642, 0.5672], ["Ga", 0.8324, 0.1644, 0.5665], ["N", 0.1655, 0.6621, 0.5544], ["N", 0.3331, 0.9986, 0.554], ["N", 0.1666, 0.165, 0.5544], ["N", 0.3325, 0.4966, 0.5544], ["N", 0.5014, 0.8326, 0.5539], ["N", 0.4988, 0.3311, 0.5546], ["N", 0.665, 0.6639, 0.5545], ["N", 0.8323, 0.9977, 0.5542], ["N", 0.667, 0.1668, 0.5541], ["N", 0.8336, 0.4976, 0.5547], ["N", 0.9981, 0.8294, 0.5535], ["N", 0.9994, 0.3311, 0.5542], ["Ga", 0.1664, 0.6655, 0.5149], ["Ga", 0.3335, 0.0002, 0.5147], ["Ga", 0.1669, 0.1667, 0.5149], ["Ga", 0.3335, 0.4995, 0.515], ["Ga", 0.5005, 0.8332, 0.5148], ["Ga", 0.5, 0.3333, 0.5151], ["Ga", 0.6663, 0.6664, 0.5151], ["Ga", 0.8328, 0.9994, 0.5149], ["Ga", 0.6669, 0.1671, 0.5147], ["Ga", 0.8336, 0.4997, 0.5152], ["Ga", 0.9994, 0.8325, 0.5144], ["Ga", 0.0001, 0.3334, 0.5148], ["N", 0.0, 0.5, 0.5018], ["N", 0.1667, 0.8333, 0.5018], ["N", 0.0, 0.0, 0.5018], ["N", 0.1667, 0.3333, 0.5018], ["N", 0.3333, 0.6667, 0.5018], ["N", 0.3333, 0.1667, 0.5018], ["N", 0.5, 0.5, 0.5018], ["N", 0.6667, 0.8333, 0.5018], ["N", 0.5, 0.0, 0.5018], ["N", 0.6667, 0.3333, 0.5018], ["N", 0.8333, 0.6667, 0.5018], ["N", 0.8333, 0.1667, 0.5018], ["Ga", 0.0, 0.5, 0.4623], ["Ga", 0.1667, 0.8333, 0.4623], ["Ga", 0.0, 0.0, 0.4623], ["Ga", 0.1667, 0.3333, 0.4623], ["Ga", 0.3333, 0.6667, 0.4623], ["Ga", 0.3333, 0.1667, 0.4623], ["Ga", 0.5, 0.5, 0.4623], ["Ga", 0.6667, 0.8333, 0.4623], ["Ga", 0.5, 0.0, 0.4623], ["Ga", 0.6667, 0.3333, 0.4623], ["Ga", 0.8333, 0.6667, 0.4623], ["Ga", 0.8333, 0.1667, 0.4623], ["N", 0.1667, 0.6667, 0.4493], ["N", 0.3333, 1.0, 0.4493], ["N", 0.1667, 0.1667, 0.4493], ["N", 0.3333, 0.5, 0.4493], ["N", 0.5, 0.8333, 0.4493], ["N", 0.5, 0.3333, 0.4493], ["N", 0.6667, 0.6667, 0.4493], ["N", 0.8333, 1.0, 0.4493], ["N", 0.6667, 0.1667, 0.4493], ["N", 0.8333, 0.5, 0.4493], ["N", 0.0, 0.8333, 0.4493], ["N", 1.0, 0.3333, 0.4493], ["Ga", 0.1667, 0.6667, 0.4098], ["Ga", 0.3333, 1.0, 0.4098], ["Ga", 0.1667, 0.1667, 0.4098], ["Ga", 0.3333, 0.5, 0.4098], ["Ga", 0.5, 0.8333, 0.4098], ["Ga", 0.5, 0.3333, 0.4098], ["Ga", 0.6667, 0.6667, 0.4098], ["Ga", 0.8333, 1.0, 0.4098], ["Ga", 0.6667, 0.1667, 0.4098], ["Ga", 0.8333, 0.5, 0.4098], ["Ga", 0.0, 0.8333, 0.4098], ["Ga", 1.0, 0.3333, 0.4098], ["N", 0.0, 0.5, 0.3968], ["N", 0.1667, 0.8333, 0.3968], ["N", 0.0, 0.0, 0.3968], ["N", 0.1667, 0.3333, 0.3968], ["N", 0.3333, 0.6667, 0.3968], ["N", 0.3333, 0.1667, 0.3968], ["N", 0.5, 0.5, 0.3968], ["N", 0.6667, 0.8333, 0.3968], ["N", 0.5, 0.0, 0.3968], ["N", 0.6667, 0.3333, 0.3968], ["N", 0.8333, 0.6667, 0.3968], ["N", 0.8333, 0.1667, 0.3968], ["Ga", 0.0, 0.5, 0.3572], ["Ga", 0.1667, 0.8333, 0.3572], ["Ga", 0.0, 0.0, 0.3572], ["Ga", 0.1667, 0.3333, 0.3572], ["Ga", 0.3333, 0.6667, 0.3572], ["Ga", 0.3333, 0.1667, 0.3572], ["Ga", 0.5, 0.5, 0.3572], ["Ga", 0.6667, 0.8333, 0.3572], ["Ga", 0.5, 0.0, 0.3572], ["Ga", 0.6667, 0.3333, 0.3572], ["Ga", 0.8333, 0.6667, 0.3572], ["Ga", 0.8333, 0.1667, 0.3572], ["N", 0.1667, 0.6667, 0.3443], ["N", 0.3333, 1.0, 0.3443], ["N", 0.1667, 0.1667, 0.3443], ["N", 0.3333, 0.5, 0.3443], ["N", 0.5, 0.8333, 0.3443], ["N", 0.5, 0.3333, 0.3443], ["N", 0.6667, 0.6667, 0.3443], ["N", 0.8333, 1.0, 0.3443], ["N", 0.6667, 0.1667, 0.3443], ["N", 0.8333, 0.5, 0.3443], ["N", 0.0, 0.8333, 0.3443], ["N", 1.0, 0.3333, 0.3443], ["H", 0.3333, 1.0, 0.3237], ["H", 0.1667, 0.1667, 0.3237], ["H", 0.3333, 0.5, 0.3237], ["H", 0.5, 0.8333, 0.3237], ["H", 0.6667, 0.6667, 0.3237], ["H", 0.6667, 0.1667, 0.3237], ["H", 0.8333, 0.5, 0.3237], ["H", 0.0, 0.8333, 0.3237], ["H", 1.0, 0.3333, 0.3237], ["Ga", 0.9997, 0.4992, 0.9998], ["Ga", 0.1654, 0.8333, 0.0018], ["Ga", 0.0004, 0.0025, 0.0007], ["Ga", 0.1655, 0.3313, 0.9993], ["Ga", 0.3334, 0.6672, 0.0014], ["Ga", 0.331, 0.1647, 0.0002], ["Ga", 0.4993, 0.5022, 0.0008], ["Ga", 0.6678, 0.835, 0.9985], ["Ga", 0.5011, 0.0016, 0.0005], ["Ga", 0.6678, 0.3328, 0.0007], ["Ga", 0.8333, 0.6671, 0.0003], ["Ga", 0.8327, 0.1659, 0.998], ["N", 0.1654, 0.6655, 0.0133], ["N", 0.3336, 0.0001, 0.0135], ["N", 0.1668, 0.1673, 0.0134], ["N", 0.3308, 0.4989, 0.0132], ["N", 0.502, 0.8334, 0.0129], ["N", 0.4993, 0.3334, 0.0126], ["N", 0.6666, 0.6692, 0.0129], ["N", 0.8318, 0.0007, 0.0123], ["N", 0.669, 0.1668, 0.013], ["N", 0.8342, 0.5005, 0.013], ["N", 0.9997, 0.8355, 0.0137], ["N", 0.9974, 0.3315, 0.0124], ["Ga", 0.1663, 0.6661, 0.0527], ["Ga", 0.3338, 0.0004, 0.0526], ["Ga", 0.1668, 0.167, 0.0525], ["Ga", 0.3326, 0.4993, 0.0525], ["Ga", 0.501, 0.8335, 0.0523], ["Ga", 0.4999, 0.3332, 0.0522], ["Ga", 0.6669, 0.6676, 0.0523], ["Ga", 0.8328, 0.0003, 0.052], ["Ga", 0.6677, 0.1666, 0.0523], ["Ga", 0.8338, 0.5002, 0.0524], ["Ga", 0.9998, 0.8338, 0.0527], ["Ga", 0.9993, 0.3326, 0.0519], ["N", 0.0, 0.5, 0.0655], ["N", 0.1667, 0.8333, 0.0655], ["N", 0.0, 0.0, 0.0655], ["N", 0.1667, 0.3333, 0.0655], ["N", 0.3333, 0.6667, 0.0655], ["N", 0.3333, 0.1667, 0.0655], ["N", 0.5, 0.5, 0.0655], ["N", 0.6667, 0.8333, 0.0655], ["N", 0.5, 0.0, 0.0655], ["N", 0.6667, 0.3333, 0.0655], ["N", 0.8333, 0.6667, 0.0655], ["N", 0.8333, 0.1667, 0.0655], ["Ga", 0.0, 0.5, 0.105], ["Ga", 0.1667, 0.8333, 0.105], ["Ga", 0.0, 0.0, 0.105], ["Ga", 0.1667, 0.3333, 0.105], ["Ga", 0.3333, 0.6667, 0.105], ["Ga", 0.3333, 0.1667, 0.105], ["Ga", 0.5, 0.5, 0.105], ["Ga", 0.6667, 0.8333, 0.105], ["Ga", 0.5, 0.0, 0.105], ["Ga", 0.6667, 0.3333, 0.105], ["Ga", 0.8333, 0.6667, 0.105], ["Ga", 0.8333, 0.1667, 0.105], ["N", 0.1667, 0.6667, 0.118], ["N", 0.3333, 1.0, 0.118], ["N", 0.1667, 0.1667, 0.118], ["N", 0.3333, 0.5, 0.118], ["N", 0.5, 0.8333, 0.118], ["N", 0.5, 0.3333, 0.118], ["N", 0.6667, 0.6667, 0.118], ["N", 0.8333, 1.0, 0.118], ["N", 0.6667, 0.1667, 0.118], ["N", 0.8333, 0.5, 0.118], ["N", 0.0, 0.8333, 0.118], ["N", 1.0, 0.3333, 0.118], ["Ga", 0.1667, 0.6667, 0.1575], ["Ga", 0.3333, 1.0, 0.1575], ["Ga", 0.1667, 0.1667, 0.1575], ["Ga", 0.3333, 0.5, 0.1575], ["Ga", 0.5, 0.8333, 0.1575], ["Ga", 0.5, 0.3333, 0.1575], ["Ga", 0.6667, 0.6667, 0.1575], ["Ga", 0.8333, 1.0, 0.1575], ["Ga", 0.6667, 0.1667, 0.1575], ["Ga", 0.8333, 0.5, 0.1575], ["Ga", 0.0, 0.8333, 0.1575], ["Ga", 1.0, 0.3333, 0.1575], ["N", 0.0, 0.5, 0.1705], ["N", 0.1667, 0.8333, 0.1705], ["N", 0.0, 0.0, 0.1705], ["N", 0.1667, 0.3333, 0.1705], ["N", 0.3333, 0.6667, 0.1705], ["N", 0.3333, 0.1667, 0.1705], ["N", 0.5, 0.5, 0.1705], ["N", 0.6667, 0.8333, 0.1705], ["N", 0.5, 0.0, 0.1705], ["N", 0.6667, 0.3333, 0.1705], ["N", 0.8333, 0.6667, 0.1705], ["N", 0.8333, 0.1667, 0.1705], ["Ga", 0.0, 0.5, 0.21], ["Ga", 0.1667, 0.8333, 0.21], ["Ga", 0.0, 0.0, 0.21], ["Ga", 0.1667, 0.3333, 0.21], ["Ga", 0.3333, 0.6667, 0.21], ["Ga", 0.3333, 0.1667, 0.21], ["Ga", 0.5, 0.5, 0.21], ["Ga", 0.6667, 0.8333, 0.21], ["Ga", 0.5, 0.0, 0.21], ["Ga", 0.6667, 0.3333, 0.21], ["Ga", 0.8333, 0.6667, 0.21], ["Ga", 0.8333, 0.1667, 0.21], ["N", 0.1667, 0.6667, 0.223], ["N", 0.3333, 1.0, 0.223], ["N", 0.1667, 0.1667, 0.223], ["N", 0.3333, 0.5, 0.223], ["N", 0.5, 0.8333, 0.223], ["N", 0.5, 0.3333, 0.223], ["N", 0.6667, 0.6667, 0.223], ["N", 0.8333, 1.0, 0.223], ["N", 0.6667, 0.1667, 0.223], ["N", 0.8333, 0.5, 0.223], ["N", 0.0, 0.8333, 0.223], ["N", 1.0, 0.3333, 0.223], ["H", 0.3333, 1.0, 0.2436], ["H", 0.1667, 0.1667, 0.2436], ["H", 0.3333, 0.5, 0.2436], ["H", 0.5, 0.8333, 0.2436], ["H", 0.6667, 0.6667, 0.2436], ["H", 0.6667, 0.1667, 0.2436], ["H", 0.8333, 0.5, 0.2436], ["H", 0.0, 0.8333, 0.2436], ["H", 1.0, 0.3333, 0.2436], ["O", 0.0112, 0.8554, 0.9219], ["In", 0.636, 0.0271, 0.8385], ["In", 0.9455, 0.455, 0.7743], ["O", 0.325, 0.1614, 0.9627], ["In", 0.152, 0.4951, 0.8866], ["In", 0.4946, 0.6662, 0.9401], ["In", 0.297, 0.0026, 0.8309], ["O", 0.831, 0.9869, 0.6511], ["O", 0.0035, 0.1029, 0.9043], ["O", 0.3085, 0.1559, 0.8616], ["O", 0.9866, 0.3387, 0.9116], ["O", 0.3317, 0.6693, 0.9637], ["Zn", 0.9828, 0.9837, 0.6727], ["O", 0.9893, 0.329, 0.751], ["O", 0.3171, 0.4913, 0.6482], ["O", 0.4951, 0.4928, 0.6054], ["In", 0.9861, 0.145, 0.6243], ["O", 0.3897, 0.8532, 0.7557], ["Zn", 0.6513, 0.8005, 0.8885], ["O", 0.4811, 0.6377, 0.7655], ["Zn", 0.1749, 0.4937, 0.946], ["Zn", 0.1656, 0.1651, 0.8839], ["In", 0.0791, 0.0653, 0.773], ["Zn", 0.8704, 0.3814, 0.8377], ["O", 0.1541, 0.9483, 0.7548], ["O", 0.6927, 0.373, 0.8568], ["In", 0.0027, 0.6629, 0.6275], ["In", 0.9345, 0.6117, 0.6899], ["In", 0.4267, 0.6466, 0.8256], ["Zn", 0.1246, 0.8848, 0.8928], ["Zn", 0.3399, 0.8284, 0.6213], ["O", 0.1652, 0.826, 0.6029], ["O", 0.8739, 0.983, 0.7591], ["O", 0.8374, 0.5085, 0.6516], ["O", 0.1793, 0.6883, 0.9144], ["O", 0.4796, 0.9105, 0.7037], ["In", 0.3956, 0.4326, 0.7733], ["Zn", 0.8163, 0.814, 0.6278], ["O", 0.2287, 0.3532, 0.8684], ["O", 0.3337, 0.9734, 0.6487], ["O", 0.291, 0.4548, 0.8085], ["O", 0.8297, 0.659, 0.6046], ["In", 0.8565, 0.1572, 0.8869], ["Zn", 0.5189, 0.9443, 0.7836], ["O", 0.2151, 0.2596, 0.756], ["O", 0.0733, 0.6141, 0.7491], ["O", 0.4745, 0.3458, 0.8083], ["O", 0.4962, 0.505, 0.9635], ["O", 0.3067, 0.6577, 0.8587], ["Zn", 0.4807, 0.2811, 0.6884], ["O", 0.6833, 0.1649, 0.9097], ["O", 0.7495, 0.4233, 0.7697], ["Zn", 0.0931, 0.4882, 0.7228], ["Zn", 0.3347, 0.4934, 0.6859], ["In", 0.5697, 0.2499, 0.7823], ["O", 0.998, 0.9862, 0.6033], ["Zn", 0.8492, 0.838, 0.9469], ["Zn", 0.6479, 0.011, 0.9402], ["O", 0.4937, 0.3316, 0.7526], ["Zn", 0.1149, 0.6692, 0.8365], ["Zn", 0.3214, 0.2192, 0.7322], ["In", 0.8279, 0.1326, 0.7433], ["O", 0.7804, 0.619, 0.714], ["In", 0.1924, 0.7967, 0.7684], ["O", 0.8444, 0.6795, 0.9638], ["Zn", 0.6615, 0.9877, 0.6234], ["O", 0.9866, 0.8293, 0.6494], ["O", 0.3313, 0.16, 0.6053], ["O", 0.9932, 0.9594, 0.7089], ["O", 0.4545, 0.4369, 0.7012], ["In", 0.4993, 0.3368, 0.9469], ["O", 0.6446, 0.7825, 0.7103], ["O", 0.5025, 0.9979, 0.9638], ["O", 0.6691, 0.829, 0.6052], ["O", 0.4701, 0.0121, 0.8614], ["Zn", 0.1561, 0.9431, 0.7146], ["O", 0.3449, 0.6682, 0.6037], ["O", 0.1553, 0.3283, 0.6052], ["Zn", 0.8266, 0.8411, 0.7282], ["O", 0.5528, 0.8521, 0.814], ["O", 0.8298, 0.1638, 0.6044], ["O", 0.6104, 0.6468, 0.9079], ["O", 0.4987, 0.8421, 0.916], ["O", 0.1425, 0.1477, 0.6499], ["O", 0.6632, 0.33, 0.6052], ["O", 0.8286, 0.1604, 0.9594], ["In", 0.9946, 0.6657, 0.9392], ["O", 0.3115, 0.518, 0.9151], ["In", 0.6629, 0.4977, 0.63], ["O", 0.154, 0.328, 0.9626], ["O", 0.9778, 0.5208, 0.8128], ["O", 0.6523, 0.6568, 0.6522], ["In", 0.3246, 0.3261, 0.6291], ["O", 0.6766, 0.8402, 0.9597], ["O", 0.7205, 0.9577, 0.87], ["O", 0.6354, 0.2805, 0.7075], ["O", 0.3263, 0.9863, 0.9108], ["O", 0.3496, 0.1023, 0.7091], ["O", 0.1309, 0.7762, 0.6984], ["O", 0.1792, 0.6689, 0.6467], ["In", 0.6588, 0.9354, 0.681], ["Zn", 0.8241, 0.3301, 0.6248], ["Zn", 0.5185, 0.083, 0.7228], ["O", 0.5058, 0.9987, 0.6036], ["O", 0.9967, 0.4834, 0.6062], ["Zn", 0.0122, 0.1768, 0.9418], ["O", 0.0018, 0.0127, 0.9631], ["O", 0.0034, 0.5224, 0.8655], ["O", 0.284, 0.605, 0.7068], ["O", 0.6624, 0.3244, 0.9635], ["Zn", 0.6287, 0.6124, 0.691], ["O", 0.7896, 0.112, 0.7028], ["Zn", 0.5004, 0.6703, 0.6293], ["In", 0.4357, 0.4765, 0.8878], ["O", 0.5312, 0.5653, 0.8504], ["O", 0.5067, 0.8363, 0.6502], ["O", 0.8312, 0.2005, 0.8459], ["Zn", 0.83, 0.4845, 0.8828], ["Zn", 0.1628, 0.0013, 0.9471], ["Zn", 0.5979, 0.4447, 0.8374], ["O", 0.4907, 0.3147, 0.65], ["In", 0.4535, 0.7359, 0.7328], ["In", 0.5084, 0.1509, 0.6311], ["In", 0.1679, 0.9865, 0.6287], ["In", 0.278, 0.2865, 0.8302], ["Zn", 0.7827, 0.2713, 0.6861], ["O", 0.4732, 0.3241, 0.9059], ["O", 0.0048, 0.4995, 0.9618], ["O", 0.8262, 0.504, 0.919], ["Zn", 0.1852, 0.519, 0.6249], ["O", 0.177, 0.8394, 0.861], ["O", 0.6969, 0.1784, 0.6501], ["O", 0.2228, 0.8144, 0.8094], ["Zn", 0.6819, 0.4375, 0.7334], ["O", 0.9537, 0.4378, 0.6957], ["O", 0.5051, 0.0849, 0.8092], ["O", 0.1647, 0.8346, 0.9643], ["In", 0.3059, 0.8003, 0.6783], ["In", 0.823, 0.3321, 0.9381], ["In", 0.3476, 0.8264, 0.8838], ["O", 0.1703, 0.0903, 0.8117], ["In", 0.335, 0.847, 0.9423], ["In", 0.4991, 0.165, 0.8894], ["O", 0.634, 0.109, 0.758]]}, "structure_after_r2scan": {"lattice_angstrom": [[9.567, 5.524, 0.0], [-9.567, 5.524, 0.0], [0.0, 0.0, 49.459]], "sites_fractional": [["Ga", 0.0001, 0.4955, 0.5679], ["Ga", 0.1659, 0.8304, 0.5656], ["Ga", 0.9991, 0.9952, 0.5664], ["Ga", 0.1658, 0.3314, 0.5673], ["Ga", 0.3365, 0.6657, 0.5669], ["Ga", 0.3333, 0.1643, 0.5676], ["Ga", 0.4994, 0.4978, 0.5681], ["Ga", 0.6666, 0.83, 0.5681], ["Ga", 0.5014, 0.9989, 0.5662], ["Ga", 0.666, 0.3318, 0.5676], ["Ga", 0.832, 0.6643, 0.5672], ["Ga", 0.8326, 0.1644, 0.5667], ["N", 0.1664, 0.6624, 0.5544], ["N", 0.3337, 0.9988, 0.5541], ["N", 0.1669, 0.165, 0.5546], ["N", 0.333, 0.4968, 0.5545], ["N", 0.5021, 0.8326, 0.554], ["N", 0.4995, 0.3312, 0.5547], ["N", 0.6653, 0.6636, 0.5545], ["N", 0.8327, 0.9976, 0.5543], ["N", 0.6676, 0.1669, 0.5541], ["N", 0.8342, 0.4977, 0.5548], ["N", 0.9985, 0.8294, 0.5536], ["N", 0.9997, 0.3307, 0.5543], ["Ga", 0.1665, 0.6656, 0.5149], ["Ga", 0.3336, 0.0004, 0.5147], ["Ga", 0.167, 0.1668, 0.515], ["Ga", 0.3335, 0.4995, 0.5151], ["Ga", 0.5006, 0.8332, 0.5148], ["Ga", 0.5, 0.3333, 0.5152], ["Ga", 0.6663, 0.6663, 0.5151], ["Ga", 0.8329, 0.9994, 0.5149], ["Ga", 0.6669, 0.1671, 0.5148], ["Ga", 0.8336, 0.4998, 0.5152], ["Ga", 0.9994, 0.8326, 0.5145], ["Ga", 0.0002, 0.3333, 0.5149], ["N", 0.0, 0.5, 0.5018], ["N", 0.1667, 0.8333, 0.5018], ["N", 0.0, 0.0, 0.5018], ["N", 0.1667, 0.3333, 0.5018], ["N", 0.3333, 0.6667, 0.5018], ["N", 0.3333, 0.1667, 0.5018], ["N", 0.5, 0.5, 0.5018], ["N", 0.6667, 0.8333, 0.5018], ["N", 0.5, 0.0, 0.5018], ["N", 0.6667, 0.3333, 0.5018], ["N", 0.8333, 0.6667, 0.5018], ["N", 0.8333, 0.1667, 0.5018], ["Ga", 0.0, 0.5, 0.4623], ["Ga", 0.1667, 0.8333, 0.4623], ["Ga", 0.0, 0.0, 0.4623], ["Ga", 0.1667, 0.3333, 0.4623], ["Ga", 0.3333, 0.6667, 0.4623], ["Ga", 0.3333, 0.1667, 0.4623], ["Ga", 0.5, 0.5, 0.4623], ["Ga", 0.6667, 0.8333, 0.4623], ["Ga", 0.5, 0.0, 0.4623], ["Ga", 0.6667, 0.3333, 0.4623], ["Ga", 0.8333, 0.6667, 0.4623], ["Ga", 0.8333, 0.1667, 0.4623], ["N", 0.1667, 0.6667, 0.4493], ["N", 0.3333, 1.0, 0.4493], ["N", 0.1667, 0.1667, 0.4493], ["N", 0.3333, 0.5, 0.4493], ["N", 0.5, 0.8333, 0.4493], ["N", 0.5, 0.3333, 0.4493], ["N", 0.6667, 0.6667, 0.4493], ["N", 0.8333, 1.0, 0.4493], ["N", 0.6667, 0.1667, 0.4493], ["N", 0.8333, 0.5, 0.4493], ["N", 0.0, 0.8333, 0.4493], ["N", 1.0, 0.3333, 0.4493], ["Ga", 0.1667, 0.6667, 0.4098], ["Ga", 0.3333, 1.0, 0.4098], ["Ga", 0.1667, 0.1667, 0.4098], ["Ga", 0.3333, 0.5, 0.4098], ["Ga", 0.5, 0.8333, 0.4098], ["Ga", 0.5, 0.3333, 0.4098], ["Ga", 0.6667, 0.6667, 0.4098], ["Ga", 0.8333, 1.0, 0.4098], ["Ga", 0.6667, 0.1667, 0.4098], ["Ga", 0.8333, 0.5, 0.4098], ["Ga", 0.0, 0.8333, 0.4098], ["Ga", 1.0, 0.3333, 0.4098], ["N", 0.0, 0.5, 0.3968], ["N", 0.1667, 0.8333, 0.3968], ["N", 0.0, 0.0, 0.3968], ["N", 0.1667, 0.3333, 0.3968], ["N", 0.3333, 0.6667, 0.3968], ["N", 0.3333, 0.1667, 0.3968], ["N", 0.5, 0.5, 0.3968], ["N", 0.6667, 0.8333, 0.3968], ["N", 0.5, 0.0, 0.3968], ["N", 0.6667, 0.3333, 0.3968], ["N", 0.8333, 0.6667, 0.3968], ["N", 0.8333, 0.1667, 0.3968], ["Ga", 0.0, 0.5, 0.3572], ["Ga", 0.1667, 0.8333, 0.3572], ["Ga", 0.0, 0.0, 0.3572], ["Ga", 0.1667, 0.3333, 0.3572], ["Ga", 0.3333, 0.6667, 0.3572], ["Ga", 0.3333, 0.1667, 0.3572], ["Ga", 0.5, 0.5, 0.3572], ["Ga", 0.6667, 0.8333, 0.3572], ["Ga", 0.5, 0.0, 0.3572], ["Ga", 0.6667, 0.3333, 0.3572], ["Ga", 0.8333, 0.6667, 0.3572], ["Ga", 0.8333, 0.1667, 0.3572], ["N", 0.1667, 0.6667, 0.3443], ["N", 0.3333, 1.0, 0.3443], ["N", 0.1667, 0.1667, 0.3443], ["N", 0.3333, 0.5, 0.3443], ["N", 0.5, 0.8333, 0.3443], ["N", 0.5, 0.3333, 0.3443], ["N", 0.6667, 0.6667, 0.3443], ["N", 0.8333, 1.0, 0.3443], ["N", 0.6667, 0.1667, 0.3443], ["N", 0.8333, 0.5, 0.3443], ["N", 0.0, 0.8333, 0.3443], ["N", 1.0, 0.3333, 0.3443], ["H", 0.3333, 1.0, 0.3237], ["H", 0.1667, 0.1667, 0.3237], ["H", 0.3333, 0.5, 0.3237], ["H", 0.5, 0.8333, 0.3237], ["H", 0.6667, 0.6667, 0.3237], ["H", 0.6667, 0.1667, 0.3237], ["H", 0.8333, 0.5, 0.3237], ["H", 0.0, 0.8333, 0.3237], ["H", 1.0, 0.3333, 0.3237], ["Ga", 0.0004, 0.5013, 0.9999], ["Ga", 0.165, 0.8355, 0.002], ["Ga", 0.0016, 0.0047, 0.0003], ["Ga", 0.166, 0.3332, 0.9994], ["Ga", 0.334, 0.6693, 0.0014], ["Ga", 0.3321, 0.1677, 0.9999], ["Ga", 0.4996, 0.5064, 0.0006], ["Ga", 0.6684, 0.8375, 0.9984], ["Ga", 0.5013, 0.0038, 0.0008], ["Ga", 0.6682, 0.335, 0.0007], ["Ga", 0.8331, 0.6693, 0.0004], ["Ga", 0.8333, 0.1681, 0.998], ["N", 0.166, 0.668, 0.0133], ["N", 0.3338, 0.0027, 0.0134], ["N", 0.1677, 0.1693, 0.0133], ["N", 0.3311, 0.5009, 0.0132], ["N", 0.5027, 0.8357, 0.0129], ["N", 0.5002, 0.3369, 0.0123], ["N", 0.667, 0.6718, 0.0129], ["N", 0.833, 0.0029, 0.0121], ["N", 0.6696, 0.169, 0.013], ["N", 0.8348, 0.5026, 0.013], ["N", 0.9997, 0.8375, 0.0137], ["N", 0.9981, 0.3334, 0.0124], ["Ga", 0.1663, 0.6664, 0.0527], ["Ga", 0.3337, 0.0008, 0.0527], ["Ga", 0.1669, 0.1671, 0.0524], ["Ga", 0.3326, 0.4995, 0.0525], ["Ga", 0.5011, 0.8337, 0.0523], ["Ga", 0.4999, 0.3337, 0.0522], ["Ga", 0.6668, 0.6679, 0.0523], ["Ga", 0.8329, 0.0005, 0.0519], ["Ga", 0.6678, 0.167, 0.0523], ["Ga", 0.8338, 0.5005, 0.0524], ["Ga", 0.9997, 0.8341, 0.0527], ["Ga", 0.9994, 0.3329, 0.0519], ["N", 0.0, 0.5, 0.0655], ["N", 0.1667, 0.8333, 0.0655], ["N", 0.0, 0.0, 0.0655], ["N", 0.1667, 0.3333, 0.0655], ["N", 0.3333, 0.6667, 0.0655], ["N", 0.3333, 0.1667, 0.0655], ["N", 0.5, 0.5, 0.0655], ["N", 0.6667, 0.8333, 0.0655], ["N", 0.5, 0.0, 0.0655], ["N", 0.6667, 0.3333, 0.0655], ["N", 0.8333, 0.6667, 0.0655], ["N", 0.8333, 0.1667, 0.0655], ["Ga", 0.0, 0.5, 0.105], ["Ga", 0.1667, 0.8333, 0.105], ["Ga", 0.0, 0.0, 0.105], ["Ga", 0.1667, 0.3333, 0.105], ["Ga", 0.3333, 0.6667, 0.105], ["Ga", 0.3333, 0.1667, 0.105], ["Ga", 0.5, 0.5, 0.105], ["Ga", 0.6667, 0.8333, 0.105], ["Ga", 0.5, 0.0, 0.105], ["Ga", 0.6667, 0.3333, 0.105], ["Ga", 0.8333, 0.6667, 0.105], ["Ga", 0.8333, 0.1667, 0.105], ["N", 0.1667, 0.6667, 0.118], ["N", 0.3333, 1.0, 0.118], ["N", 0.1667, 0.1667, 0.118], ["N", 0.3333, 0.5, 0.118], ["N", 0.5, 0.8333, 0.118], ["N", 0.5, 0.3333, 0.118], ["N", 0.6667, 0.6667, 0.118], ["N", 0.8333, 1.0, 0.118], ["N", 0.6667, 0.1667, 0.118], ["N", 0.8333, 0.5, 0.118], ["N", 0.0, 0.8333, 0.118], ["N", 1.0, 0.3333, 0.118], ["Ga", 0.1667, 0.6667, 0.1575], ["Ga", 0.3333, 1.0, 0.1575], ["Ga", 0.1667, 0.1667, 0.1575], ["Ga", 0.3333, 0.5, 0.1575], ["Ga", 0.5, 0.8333, 0.1575], ["Ga", 0.5, 0.3333, 0.1575], ["Ga", 0.6667, 0.6667, 0.1575], ["Ga", 0.8333, 1.0, 0.1575], ["Ga", 0.6667, 0.1667, 0.1575], ["Ga", 0.8333, 0.5, 0.1575], ["Ga", 0.0, 0.8333, 0.1575], ["Ga", 1.0, 0.3333, 0.1575], ["N", 0.0, 0.5, 0.1705], ["N", 0.1667, 0.8333, 0.1705], ["N", 0.0, 0.0, 0.1705], ["N", 0.1667, 0.3333, 0.1705], ["N", 0.3333, 0.6667, 0.1705], ["N", 0.3333, 0.1667, 0.1705], ["N", 0.5, 0.5, 0.1705], ["N", 0.6667, 0.8333, 0.1705], ["N", 0.5, 0.0, 0.1705], ["N", 0.6667, 0.3333, 0.1705], ["N", 0.8333, 0.6667, 0.1705], ["N", 0.8333, 0.1667, 0.1705], ["Ga", 0.0, 0.5, 0.21], ["Ga", 0.1667, 0.8333, 0.21], ["Ga", 0.0, 0.0, 0.21], ["Ga", 0.1667, 0.3333, 0.21], ["Ga", 0.3333, 0.6667, 0.21], ["Ga", 0.3333, 0.1667, 0.21], ["Ga", 0.5, 0.5, 0.21], ["Ga", 0.6667, 0.8333, 0.21], ["Ga", 0.5, 0.0, 0.21], ["Ga", 0.6667, 0.3333, 0.21], ["Ga", 0.8333, 0.6667, 0.21], ["Ga", 0.8333, 0.1667, 0.21], ["N", 0.1667, 0.6667, 0.223], ["N", 0.3333, 1.0, 0.223], ["N", 0.1667, 0.1667, 0.223], ["N", 0.3333, 0.5, 0.223], ["N", 0.5, 0.8333, 0.223], ["N", 0.5, 0.3333, 0.223], ["N", 0.6667, 0.6667, 0.223], ["N", 0.8333, 1.0, 0.223], ["N", 0.6667, 0.1667, 0.223], ["N", 0.8333, 0.5, 0.223], ["N", 0.0, 0.8333, 0.223], ["N", 1.0, 0.3333, 0.223], ["H", 0.3333, 1.0, 0.2436], ["H", 0.1667, 0.1667, 0.2436], ["H", 0.3333, 0.5, 0.2436], ["H", 0.5, 0.8333, 0.2436], ["H", 0.6667, 0.6667, 0.2436], ["H", 0.6667, 0.1667, 0.2436], ["H", 0.8333, 0.5, 0.2436], ["H", 0.0, 0.8333, 0.2436], ["H", 1.0, 0.3333, 0.2436], ["O", 0.0017, 0.8528, 0.9214], ["In", 0.6356, 0.0439, 0.8399], ["In", 0.9675, 0.4738, 0.7748], ["O", 0.3289, 0.1697, 0.9623], ["In", 0.151, 0.5024, 0.8871], ["In", 0.499, 0.6786, 0.9386], ["In", 0.3023, 0.0177, 0.8315], ["O", 0.8332, 0.989, 0.6513], ["O", 0.0069, 0.1094, 0.9037], ["O", 0.3113, 0.1684, 0.8619], ["O", 0.9858, 0.3411, 0.9118], ["O", 0.3333, 0.6727, 0.9637], ["Zn", 0.9862, 0.9866, 0.6726], ["O", 0.002, 0.3468, 0.7499], ["O", 0.3197, 0.4934, 0.6485], ["O", 0.4962, 0.4925, 0.6056], ["In", 0.9871, 0.1463, 0.6244], ["O", 0.4038, 0.8937, 0.7543], ["Zn", 0.6509, 0.7823, 0.8787], ["O", 0.4697, 0.662, 0.7685], ["Zn", 0.1768, 0.4979, 0.9464], ["Zn", 0.1681, 0.1741, 0.8834], ["In", 0.0931, 0.0908, 0.7719], ["Zn", 0.8804, 0.4053, 0.8381], ["O", 0.1416, 0.9505, 0.7556], ["O", 0.7305, 0.445, 0.8511], ["In", 0.004, 0.6622, 0.6267], ["In", 0.9444, 0.6292, 0.6882], ["In", 0.4219, 0.6711, 0.8226], ["Zn", 0.1107, 0.8803, 0.8921], ["Zn", 0.3411, 0.8296, 0.6214], ["O", 0.1662, 0.8275, 0.6029], ["O", 0.8846, 0.012, 0.7598], ["O", 0.8393, 0.5082, 0.6509], ["O", 0.1765, 0.6934, 0.9145], ["O", 0.4862, 0.9252, 0.7034], ["In", 0.4061, 0.4566, 0.7743], ["Zn", 0.8164, 0.8144, 0.6286], ["O", 0.2348, 0.3656, 0.8682], ["O", 0.3359, 0.9766, 0.6486], ["O", 0.297, 0.4701, 0.8093], ["O", 0.8307, 0.6607, 0.6046], ["In", 0.8539, 0.1591, 0.8876], ["Zn", 0.5251, 0.9731, 0.7844], ["O", 0.2324, 0.2845, 0.756], ["O", 0.1029, 0.6322, 0.7504], ["O", 0.4907, 0.3818, 0.8095], ["O", 0.4982, 0.5163, 0.9631], ["O", 0.3031, 0.6703, 0.8574], ["Zn", 0.4952, 0.2869, 0.6881], ["O", 0.6789, 0.1678, 0.9106], ["O", 0.772, 0.4464, 0.7708], ["Zn", 0.1036, 0.5054, 0.7222], ["Zn", 0.3422, 0.5047, 0.6861], ["In", 0.587, 0.283, 0.7847], ["O", 0.9988, 0.9867, 0.6036], ["Zn", 0.8492, 0.8435, 0.9466], ["Zn", 0.6459, 0.0153, 0.9404], ["O", 0.5142, 0.365, 0.7541], ["Zn", 0.1311, 0.6818, 0.8372], ["Zn", 0.3501, 0.27, 0.7297], ["In", 0.8313, 0.1564, 0.7438], ["O", 0.7852, 0.6198, 0.7122], ["In", 0.2037, 0.8177, 0.7692], ["O", 0.8416, 0.6832, 0.964], ["Zn", 0.6622, 0.9868, 0.6231], ["O", 0.9873, 0.8269, 0.6501], ["O", 0.3328, 0.1609, 0.6055], ["O", 0.0012, 0.9735, 0.7089], ["O", 0.4544, 0.4385, 0.7017], ["In", 0.5034, 0.3486, 0.9472], ["O", 0.6498, 0.7951, 0.7114], ["O", 0.5002, 0.0013, 0.9641], ["O", 0.6699, 0.828, 0.6053], ["O", 0.4676, 0.0212, 0.8632], ["Zn", 0.1657, 0.9597, 0.7157], ["O", 0.3465, 0.6698, 0.6039], ["O", 0.157, 0.3288, 0.6054], ["Zn", 0.8344, 0.881, 0.7287], ["O", 0.5589, 0.8766, 0.8137], ["O", 0.8299, 0.164, 0.6046], ["O", 0.6105, 0.6535, 0.9064], ["O", 0.4896, 0.8498, 0.9166], ["O", 0.1443, 0.1484, 0.6497], ["O", 0.6645, 0.3304, 0.6053], ["O", 0.8288, 0.1642, 0.9594], ["In", 0.9916, 0.6689, 0.9397], ["O", 0.3116, 0.526, 0.9149], ["In", 0.6643, 0.4995, 0.6302], ["O", 0.1553, 0.3316, 0.9626], ["O", 0.0144, 0.5272, 0.8135], ["O", 0.6526, 0.6575, 0.6527], ["In", 0.3258, 0.3272, 0.6294], ["O", 0.6774, 0.8468, 0.9594], ["O", 0.7203, 0.9631, 0.8695], ["O", 0.6423, 0.286, 0.7091], ["O", 0.3106, 0.9905, 0.9131], ["O", 0.356, 0.121, 0.7113], ["O", 0.1399, 0.7919, 0.6986], ["O", 0.1805, 0.6721, 0.647], ["In", 0.6635, 0.9501, 0.681], ["Zn", 0.8254, 0.3318, 0.6253], ["Zn", 0.5113, 0.0874, 0.7257], ["O", 0.5071, 0.9994, 0.6036], ["O", 0.9994, 0.4842, 0.6061], ["Zn", 0.0135, 0.1804, 0.9417], ["O", 0.006, 0.017, 0.9627], ["O", 0.0091, 0.5379, 0.8669], ["O", 0.2965, 0.6216, 0.7065], ["O", 0.6643, 0.3302, 0.9635], ["Zn", 0.6358, 0.6232, 0.6923], ["O", 0.7997, 0.1231, 0.7031], ["Zn", 0.5017, 0.6722, 0.63], ["In", 0.4354, 0.4832, 0.8877], ["O", 0.5442, 0.6156, 0.8515], ["O", 0.5094, 0.8398, 0.6507], ["O", 0.8224, 0.2201, 0.8489], ["Zn", 0.8341, 0.5098, 0.8827], ["Zn", 0.168, 0.0076, 0.9457], ["Zn", 0.6177, 0.5041, 0.8362], ["O", 0.4934, 0.3169, 0.6501], ["In", 0.4583, 0.7591, 0.7335], ["In", 0.5108, 0.1528, 0.631], ["In", 0.1687, 0.9868, 0.6288], ["In", 0.289, 0.3024, 0.8302], ["Zn", 0.7902, 0.2834, 0.6868], ["O", 0.4786, 0.3336, 0.9059], ["O", 0.0052, 0.5033, 0.9618], ["O", 0.8248, 0.5068, 0.9191], ["Zn", 0.1875, 0.5212, 0.6253], ["O", 0.1773, 0.8518, 0.8607], ["O", 0.698, 0.1809, 0.6511], ["O", 0.2444, 0.832, 0.8099], ["Zn", 0.7002, 0.4496, 0.734], ["O", 0.9608, 0.4536, 0.6957], ["O", 0.5118, 0.1124, 0.8109], ["O", 0.1613, 0.8379, 0.9644], ["In", 0.3109, 0.8081, 0.6782], ["In", 0.8238, 0.3363, 0.9381], ["In", 0.3438, 0.8313, 0.8844], ["O", 0.1858, 0.11, 0.8106], ["In", 0.3311, 0.848, 0.9432], ["In", 0.4861, 0.1588, 0.8936], ["O", 0.6451, 0.1365, 0.7602]]}, "definitions": "The barrier for holes is the channel's valence edge less the insulator's, and that for electrons is the insulator's conduction edge less the channel's. By our own rule, the glass's valence edge passes over one filled level for every 20 anions, which in oxides usually puts it 0.2 to 0.7 eV under the highest, and with nitrogen can put it further. Its conduction edge passes over up to as many empty levels that are spread over fewer than ten atoms.", "run_times": ["r²SCAN and HSE06 on the channel's crystal (4 atoms): 11 s on 16 vCPUs (Intel Xeon).", "melt, quench and vibrations of the glass with PET-MAD, 6 runs (126 atoms): 2,170 to 3,081 s each on 4 vCPUs (AMD EPYC).", "r²SCAN relaxation of the glass in the DFT code, 6 runs (126 atoms): 197 to 872 s each on 16 vCPUs (AMD EPYC).", "levels of the glass in the DFT code, once with HSE06 and twice with dielectric-dependent PBE0, 6 runs (126 atoms): 428 to 896 s each on 16 vCPUs (AMD EPYC, Intel Xeon).", "melt and quench of the insulator on the channel with PET-MAD, 10 runs (312 atoms): 725 to 1,678 s each on 16 vCPUs (AMD EPYC, Intel Xeon).", "r²SCAN relaxation of the stack in the DFT code, 10 runs (402 atoms): 415 to 850 s each on 16 vCPUs (AMD EPYC, Intel Xeon)."]}